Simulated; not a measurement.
{"formula": "Fe6Ti4O15", "space_group": "P-1", "property": "orbital make-up of the electronic states", "method": {"name": "r²SCAN+U (U = 2.5 eV on Fe and 1.4 eV on Ti), with Löwdin's projections of the states", "program": "our DFT code", "known_error": "In our tests on eleven compounds of Cr to Ni, VASP's U, which acts on other orbitals than our DFT code's, gave the d states 1 to 9 points more of the valence edge, in one made the lowest empty state another band's, and moved the d states' centre up by up to 0.4 eV and the anion's p down by up to 0.6 in the five where those were compared, while another choice of orbitals often changes a share by 10 to 60% of itself."}, "notes": ["Our DFT code projects the states on free atoms' orbitals, made orthogonal by Löwdin's method, and our own script averages over energy, so counts and shares are approximate.", "A shell's centre is the mean energy of the middle 80% of its filled states, over all its element's atoms, and its marks are the means around their 10% and 90% points. Its count includes its share of the bonds, so a formally empty shell has one too.", "What a shell has below the lowest energy that is counted, as in the 2s bands of N, O and F, is left out, so its count can be short.", "Energies are from the valence-band top, and states are counted down to −12 eV. A shell may have gaps between its marks, so its centre is a mean and needn't be a level. Weight in a distant band can pull a mark far out, and the centre too.", "The U lowers the filled states of the shell that it acts on and raises the empty ones, so these figures depend on its size.", "The shares of the highest filled and the lowest empty state are means over any states that are degenerate with them. Those within 0.3 eV can differ, since a flatter band nearby can outweigh that state.", "The rest of the states lies in shells that aren't named, such as most elements' outer s, or in no orbital, as between the atoms. Most metals' empty p shells aren't projected on, so their neighbours' counts and shares take in part of that weight.", "The remaining notes are on the crystal's structure and ground state.", "In our tests on oxides, the gap in r²SCAN with a U missed measured ones by 0.5 eV on average, and was about as often too wide as too narrow.", "r²SCAN+U can choose the wrong magnetic order, or give one to a crystal that really has none."], "caution": "The crystal's structure or ground state is in some doubt; see the notes after the results.", "structure": {"cell": {"a": 7.466, "b": 8.829, "c": 9.115, "alpha": 80.38, "beta": 71.73, "gamma": 67.22}, "sites": [["Fe", "2i", 0.033, 0.1627, 0.4767], ["Fe", "2i", 0.161, 0.2408, 0.7271], ["Fe", "2i", 0.2436, 0.5553, 0.6726], ["Fe", "2i", 0.3419, 0.7559, 0.2726], ["Fe", "2i", 0.3602, 0.6453, 0.9272], ["Fe", "2i", 0.4373, 0.9582, 0.8721], ["Ti", "2i", 0.0701, 0.0392, 0.1272], ["Ti", "2i", 0.1382, 0.3563, 0.0757], ["Ti", "2i", 0.2613, 0.4417, 0.3241], ["Ti", "2i", 0.4611, 0.8414, 0.5219], ["O", "2i", 0.0109, 0.2152, 0.2468], ["O", "2i", 0.0278, 0.5082, 0.2592], ["O", "2i", 0.03, 0.8699, 0.2697], ["O", "2i", 0.1677, 0.5349, 0.9322], ["O", "2i", 0.1731, 0.8795, 0.941], ["O", "2i", 0.1866, 0.1894, 0.9531], ["O", "2i", 0.2203, 0.6062, 0.4447], ["O", "2i", 0.223, 0.9094, 0.4647], ["O", "2i", 0.2334, 0.2688, 0.4675], ["O", "2i", 0.3627, 0.9345, 0.1199], ["O", "2i", 0.3781, 0.2901, 0.1339], ["O", "2i", 0.3953, 0.5816, 0.1371], ["O", "2i", 0.4198, 0.0087, 0.6485], ["O", "2i", 0.4139, 0.314, 0.658], ["O", "2i", 0.4335, 0.6741, 0.6815]], "relaxed_in": "r²SCAN+U (U = 2.5 eV on Fe and 1.4 eV on Ti)", "starting_structure": "a calculated one from the Materials Project"}, "values": {"filled_shells": {"Fe 3d": {"electrons_per_atom": 6.0, "centre_eV": -4.66, "lower_mark_eV": -7.9, "upper_mark_eV": -0.9}, "Ti 3d": {"electrons_per_atom": 1.9, "centre_eV": -4.86, "lower_mark_eV": -6.6, "upper_mark_eV": -2.3}, "O 2p": {"electrons_per_atom": 5.1, "centre_eV": -4.31, "lower_mark_eV": -6.5, "upper_mark_eV": -2.2}}, "shares_within_0.3_eV_of_the_valence_band_top_percent": {"Fe 3d": 87, "O 2p": 9, "Ti 3d": 3, "the rest": 1}, "shares_within_0.3_eV_of_the_conduction_band_bottom_percent": {"Fe 3d": 85, "Ti 3d": 8, "O 2p": 6, "the rest": 1}, "shares_of_the_highest_filled_state_percent": {"Fe 3d": 84, "O 2p": 12, "Ti 3d": 2, "the rest": 1}, "shares_of_the_lowest_empty_state_percent": {"Fe 3d": 86, "Ti 3d": 9, "O 2p": 4, "the rest": 1}, "other_spins_edge_below_the_valence_band_top_eV": 1.08, "other_spins_edge_above_the_conduction_band_bottom_eV": 0.61, "top_and_bottom_have_opposite_spins": false}, "ground_state": {"method": "r²SCAN+U", "program": "our DFT code", "energy_above_hull_meV_per_atom": 13, "magnetic_order": "ferrimagnetic", "kind_of_order_is_decided_in_this_method": false}, "notes_on_the_results": {"notes": ["The remaining notes are on the crystal's structure and ground state.", "The magnetic order is undecided, since the lowest states are too close to rank with confidence.", "The electrons with a U may settle in several states, and this is the lowest that a search found in this cell."]}, "run_times": {"this_property": ["Our DFT code, r²SCAN+U single point with density of states (50 atoms, 80 k-points, 441-point k-mesh for the density of states, spin-polarised): 12 min on 16 vCPUs (AMD EPYC)."]}}